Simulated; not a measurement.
{"formula": "Tl3CuTe2Se6", "space_group": "C2/m", "property": "Bader charges", "method": {"name": "r²SCAN+rVV10, with Bader's analysis of the density", "program": "our DFT code", "known_error": "In our tests on over 100 crystals, our DFT code's and VASP's mean charges of an element differed by 0.01 e in the median, and by about 0.3 e at most, in perchlorates, where our DFT code's match a calculation with all the electrons."}, "notes": ["A Bader charge is not an oxidation state: in a salt it's usually smaller, and in an alloy it also counts how the atoms share the space.", "Our own script averages the atoms' charges, and gives any maximum of the density on a bond between two like atoms of a non-metal or metalloid to those atoms.", "Electrons between the atoms, as in an electride, count as an atom's unless the density has a maximum there.", "The values leave out spin–orbit coupling.", "The remaining notes are on the crystal's structure and ground state.", "r²SCAN+rVV10 puts Cu's and Ag's filled d levels too high, so such a compound's gap is typically 0.6 to 1.1 eV too narrow, and can close."], "values": {"mean_charges_e": {"Tl": 0.51, "Cu": 0.53, "Te": 0.82, "Se": -0.62}, "mean_basin_volumes_Å3": {"Tl": 28.9, "Cu": 13.2, "Te": 23.4, "Se": 27.8}}, "structure": {"cell": {"a": 7.027, "b": 12.141, "c": 7.715, "beta": 107.57}, "sites": [["Tl", "2a", 0, 0, 0], ["Tl", "4g", 0, 0.3282, 0], ["Cu", "2d", 0, 0.5, 0.5], ["Te", "4h", 0, 0.1652, 0.5], ["Se", "4i", 0.2532, 0, 0.7021], ["Se", "8j", 0.2244, 0.3431, 0.7043]], "relaxed_in": "r²SCAN+rVV10", "starting_structure": "a calculated one from the Alexandria database"}, "ground_state": {"method": "r²SCAN+rVV10", "program": "our DFT code", "energy_above_hull_meV_per_atom": 61, "magnetic_order": "none"}, "run_times": {"this_property": ["Our DFT code, r²SCAN+rVV10 single point with Bader charges (12 atoms, 294 k-points): 38 s on 16 vCPUs (Intel Xeon)."]}}